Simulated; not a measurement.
{"formula": "TiVInC", "space_group": "P-3m1", "property": "Bader charges", "method": {"name": "r²SCAN, with Bader's analysis of the density", "program": "our DFT code", "known_error": "In our tests on over 100 crystals, our DFT code's and VASP's mean charges of an element differed by 0.01 e in the median, and by about 0.3 e at most, in perchlorates, where our DFT code's match a calculation with all the electrons."}, "notes": ["Sites are numbered by element in the order of the structure's list, and are given only where an element's atoms differ by 0.05 e or more.", "A Bader charge is not an oxidation state: in a salt it's usually smaller, and in an alloy it also counts how the atoms share the space.", "Our own script averages the atoms' charges, and gives any maximum of the density on a bond between two like atoms of a non-metal or metalloid to those atoms.", "Electrons between the atoms, as in an electride, count as an atom's unless the density has a maximum there."], "caution": "The crystal's structure or ground state is in some doubt; see the notes after the results.", "values": {"mean_charges_e": {"Ti": 1.47, "V": 1.2, "In": -0.67, "C": -1.99}, "charges_of_unlike_sites_e": {"C1": -2.11, "C2": -1.88}, "mean_basin_volumes_Å3": {"Ti": 10.0, "V": 10.2, "In": 23.8, "C": 12.5}}, "structure": {"cell": {"a": 3.08, "c": 13.773}, "sites": [["Ti", "2d", "1/3", "2/3", 0.0818], ["V", "2d", "1/3", "2/3", 0.4268], ["In", "2d", "1/3", "2/3", 0.742], ["C", "1a", 0, 0, 0], ["C", "1b", 0, 0, 0.5]], "relaxed_in": "r²SCAN", "starting_structure": "a calculated one, made by putting other elements into a structure from the Materials Project or the Crystallography Open Database and relaxing it with the learned potential PET-OMat"}, "ground_state": {"method": "r²SCAN", "program": "our DFT code", "energy_above_hull_meV_per_atom": 5, "magnetic_order": "antiferromagnetic", "kind_of_order_is_decided_in_this_method": false}, "notes_on_the_results": {"notes": ["The remaining notes are on the crystal's structure and ground state.", "The magnetic order is undecided, since the lowest states are too close to rank with confidence. DFT often gives a metal weak moments that the real one lacks, so this one's may not be real."]}, "run_times": {"this_property": ["Our DFT code, r²SCAN single point with Bader charges (16 atoms, 486 k-points, spin-polarised): 25 s on 16 vCPUs (AMD EPYC)."]}}